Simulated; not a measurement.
{"formula": "NbFeSb", "space_group": "F-43m", "property": "the elastic constants, and the bulk, shear and Young's moduli, in a hybrid", "method": {"name": "small strains in a hybrid, starting from the crystal as relaxed in r²SCAN0", "program": "dft", "run_in": "r²SCAN0", "as_run": ["The DFT code strained the relaxed crystal in r²SCAN0. Its stresses aren't corrected for its coarse k-mesh, since we make no such correction for a magnetic insulator."], "in_general": "The crystal is strained slightly along each independent direction, in the hybrid that relaxed it and its own magnetic order. Each cell's atoms are relaxed on a coarse k-mesh, and r²SCAN's change of stress on a fine one corrects for that, except in a magnetic or correlated insulator, or where a strain nearly closes r²SCAN's gap. The moduli are Hill's means at 0 K. The DFT code relaxes the crystal and each strained cell's atoms, and gives the stresses. Our own scripts combine them and fit the constants."}, "notes": ["The DFT code strained the relaxed crystal in r²SCAN0. Its stresses aren't corrected for its coarse k-mesh, since we make no such correction for a magnetic insulator."], "values": {"bulk_modulus_in_GPa": 79, "shear_modulus_in_GPa": 72, "Young's_modulus_in_GPa": 165}, "structure": {"cell": {"a": 6.017}, "sites": [["Nb", "4a", 0, 0, 0], ["Fe", "4c", 0.25, 0.25, 0.25], ["Sb", "4b", 0.5, 0.5, 0.5]], "relaxed_in": "r²SCAN0", "starting_structure": "a calculated one from the Materials Project"}, "notes_on_the_results": {"notes": ["Elastic constants in GPa (atoms relaxed under strains of about 1%): C₁₁ = 208, C₁₂ = 14.1, C₄₄ = 58.5.", "A polycrystal, by Hill's mean: bulk modulus 78.9 GPa, shear modulus 71.7 GPa, Young's modulus 165 GPa, Poisson's ratio 0.15."]}, "run_times": {"this_calculation": ["r²SCAN0 relaxation in a fixed cell for the elastic constants, 3 runs (3 atoms, 5×5×5 k-mesh, spin-polarised): from 71 s (1 step) to 3.2 min (6 steps) on 16 vCPUs (AMD EPYC), summing to 7.3 min."]}}